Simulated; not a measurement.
{"step": "TiCl3* → TiCl2* + Cl*", "face": "Al₃Ti(110)", "about": "Part of a network of reactions for the thermal atomic layer deposition of Al3Ti on itself. The slab was cut from the crystal at rev-vdW-DF2's lattice (a = 3.833, c = 8.610 Å), and is 8.1 Å thick, with its lowest 57% of atoms held and Al outermost. In rev-vdW-DF2 it had the lowest surface energy of 23 endings of 9 low-index faces that aren't polar, each in its smallest cell, at chemical potentials midway between those of the film's equilibria with its two neighbouring solids. In rev-vdW-DF2's tests of this slab with Cl, CO and an adatom, a finer k-mesh than the energies' moved an energy of adsorption by up to 0.03 eV (1.9%), a wider cell (where the site was the same) by 0.007 eV (0.5%), and more held layers by 0.07 eV (4.5%), where the percentages are of those energies' mean size.", "method": "Plane-wave PAW DFT in our DFT code. rev-vdW-DF2 made the structures and vibrations, from starts that learned potentials proposed, and r²SCAN+rVV10, optB88-vdW and RPBE are single points on those structures. optB88-vdW is close kin to rev-vdW-DF2, so their agreement shows little, and RPBE has no dispersion, so it binds large fragments too weakly. A star marks what is adsorbed. Each fragment is alone in its cell on a clean face, where a film that grows is crowded and rough. Energies are electronic, with no zero-point energy unless they say so. The slab is Al66Ti18, with its lowest 48 atoms held, in a cell of 1.40 nm² by 25 Å, with a dipole correction. Its k-mesh is 2×2 shifted for structures and 3×3 shifted for energies, which are extrapolated from a Gaussian smearing of 0.2 eV. Each energy had a search for lower electronic states. rev-vdW-DF2's also tested for a magnet, and the other methods have spin only where it found one. Wavenumbers are with the slab held still, so by the reduced mass the stretch of a bond to one of its atoms is too low, by up to about half where that atom is much the lighter. Reactants and products are each at their lowest found, and apart, from runs that aren't among those timed here. Atoms count as bonded within 1.22 times the sum of their covalent radii plus 0.1 Å, and hollows of different stacking aren't told apart.", "search": "The learned potential PET-MAD began 18 scans and 40 guesses with the bonds half made, and refined the lowest, which it also tried at 24 other places. Another learned potential climbed from 32 copies of the lowest tops. DFT tried 2 of the lowest paths, and a lower one may exist. Moves between sites and conformers are taken to be faster than the step. One calculator jumped between all these structures, which is the likely cause of any warning on its trajectory's energy.", "known_errors": ["Against 15 barriers of small molecules on Ru, Rh, Ir and NiAl, derived from measurements (three are those of functionals that match molecular beams, one of them RPBE), the mean absolute error was 0.41 eV (46% of the mean size) in rev-vdW-DF2, 0.50 (55%) in r²SCAN+rVV10, 0.35 (39%) in optB88-vdW and 0.16 (18%) in RPBE. On average rev-vdW-DF2 put the 7 from the gas 0.56 eV (77%) too low, the 5 splittings on the surface 0.29 eV (31%) too low and the 3 recombinations 0.28 eV (22%) too high. In rev-vdW-DF2, 29 differences between them of over 0.2 eV (0.87 on average) were 58% off, and 86% had the right sign. So rev-vdW-DF2 missed our pass mark (0.2 eV and 25%, with differences under 50% off and 85% right in sign). RPBE met it. Trends between faces are barely tested. No measured case had a halogen, a precursor or a large ligand, or was on Mo or a silicide.", "In all 26 whole reactions that were checked against tabulated enthalpies (of metal halides, carbonyls and RuO₄), all four methods put the way from the gaseous precursor to the film too far uphill, by a mean 1.6 to 1.9 eV a molecule (47% to 57% of the mean size). Their spread doesn't show this error, and how it's shared among the steps is unknown.", "A random 162 steps were searched again on PET-MAD alone, about three times as hard and from another seed. In rev-vdW-DF2 its top was over 0.1 eV lower (about 14% of a typical barrier) in 24, and that much higher in 11. Only 10 of the lower ones were converged saddles that lead to the products, and those were at most 0.5 eV lower.", "As a test of the program alone, VASP made r²SCAN+rVV10 single points on the same structures for 1099 steps of smaller fragments without spin. Its barriers differed from our DFT code's by a mean 0.004 eV (0.6% of their mean size), and by at most 0.03."], "outcome": "The top is a saddle that was converged on DFT's forces, with a negative curvature along its mode. DFT relaxations from its two sides gave the structures before and after it. Those could stop at 0.05 eV/Å, so either may be a shelf and no true minimum.", "top_above_the_reactants_eV": {"rev-vdW-DF2": 0.37, "r²SCAN+rVV10": 0.37, "optB88-vdW": 0.36, "RPBE": 0.3, "range": "0.07 eV, 20% of their mean size (0.01 eV without RPBE)"}, "reaction_energy_eV": {"rev-vdW-DF2": 0.28, "r²SCAN+rVV10": 0.3, "optB88-vdW": 0.28, "RPBE": 0.18, "range": "0.12 eV, 46% of their mean size (0.02 eV without RPBE)", "signs": "agree"}, "rates": {"about": "By transition-state theory, at kT/h over the highest in free energy of the top and the two sides, with no tunnelling, diffusion or count of equivalent paths. Where two fragments meet, a constant is per site, and is to be multiplied by both coverages. The adsorbate's atoms vibrate harmonically on a rigid slab, with imaginary modes and those under 50 cm⁻¹ raised to that, which understates the entropy of what is loosely bound.", "°C": [200, 300, 400], "forward": {"rev-vdW-DF2_zero_point_change_to_the_top_eV": -0.01, "rev-vdW-DF2_prefactor_over_the_top_at_300_°C_per_s": "5.5e+12", "log10_rate_constant_per_s": {"rev-vdW-DF2": [9.0, 9.6, 10.1], "r²SCAN+rVV10": [8.9, 9.6, 10.1], "optB88-vdW": [9.0, 9.7, 10.2], "RPBE": [9.6, 10.2, 10.6], "range": [0.7, 0.6, 0.5], "range_without_RPBE": [0.1, 0.1, 0.1]}}, "backward": {"rev-vdW-DF2_zero_point_change_to_the_top_eV": -0.01, "rev-vdW-DF2_prefactor_over_the_top_at_300_°C_per_s": "1.9e+12", "log10_rate_constant_per_s": {"rev-vdW-DF2": [11.4, 11.6, 11.7], "r²SCAN+rVV10": [11.5, 11.6, 11.7], "optB88-vdW": [11.5, 11.7, 11.8], "RPBE": [11.0, 11.2, 11.4], "range": [0.5, 0.5, 0.4], "range_without_RPBE": [0.1, 0.1, 0.1]}}}, "in_rev-vdW-DF2": {"apart": {"TiCl3*": "Ti to 4 Al and 1 Ti; Cl to 1 Al (×3)", "TiCl2*": "Ti to 4 Al and 1 Ti; Cl to 1 Al (×2)", "Cl*": "Cl to 2 Al"}, "along_the_path": {"before": {"eV_against_the_top_on_the_structures_mesh": -0.35, "parting_Ti1–Cl3_Å": 2.44, "bonded": "Ti to 4 Al and 1 Ti; Cl to 1 Al (×3)"}, "top": {"eV_against_the_top_on_the_structures_mesh": 0.0, "parting_Ti1–Cl3_Å": 3.31, "bonded": "Ti to 4 Al and 1 Ti; Cl to 1 Al (×2); Cl to 2 Al"}, "after": {"eV_against_the_top_on_the_structures_mesh": -0.02, "parting_Ti1–Cl3_Å": 3.69, "bonded": "Ti to 4 Al and 1 Ti; Cl to 1 Al (×2); Cl to 2 Al"}}, "at_the_top": {"bonds_to_the_slab_Å": {"Ti1–Ti(s)": [2.61], "Ti1–Al(s)": [2.81, 2.88, 2.91, 2.94], "Cl2–Al(s)": [2.43], "Cl3–Al(s)": [2.36, 2.58], "Cl4–Al(s)": [2.49]}, "own_bonds_Å": {"Ti1–Cl2": 2.36, "Ti1–Cl4": 2.34}, "bader_charge_e": -1.3, "bader_charges_e": {"Ti1": 1.04, "Cl2": -0.75, "Cl3": -0.85, "Cl4": -0.74}, "work_function_eV": {"clean": 4.3, "with_it": 4.54}, "d_band_centre_of_the_bonded_atoms_when_clean_eV": 1.23, "moment_of_the_cell_μB": 0.84, "largest_move_of_a_slab_atom_Å": 0.1, "wavenumbers_cm-1": "66i 57 61 72 94 120 134 157 161 215 300 360", "structure_Å": "Ti1 0.00 0.00 1.33; Cl2 -1.44 -1.53 2.40; Cl3 -2.50 2.03 2.07; Cl4 1.47 1.46 2.42; Ti(s) -0.01 0.06 -1.28; Al(s) -1.41 -2.16 0.05; Al(s) 1.41 2.25 0.06; Al(s) 1.37 -2.10 0.05; Al(s) -1.34 2.22 0.02; Al(s) -4.08 2.19 0.04"}}, "doubts": ["Some of these results are doubtful; see the notes after them."], "notes_on_the_results": {"doubts": ["TiCl3* has a moment in r²SCAN+rVV10 that differs from rev-vdW-DF2's by over 2 μB, so that energy may include the slab's own magnetism.", "The top has a moment in r²SCAN+rVV10 that differs from rev-vdW-DF2's by over 2 μB, so that energy may include the slab's own magnetism."]}, "run_times": ["a search for a fragment's poses with the learned potential PET-MAD (88 atoms): 378 s on 16 vCPUs (Intel Xeon).", "a search for a step's saddles with the learned potential PET-MAD (88 atoms): 269 s on 16 vCPUs (AMD EPYC).", "rev-vdW-DF2 search for a saddle and its ends in our DFT code, with the learned potential PET-MAD choosing the steps (88 atoms): 519 s on 16 vCPUs (AMD EPYC).", "rev-vdW-DF2 relaxation of a slab in our DFT code (84 atoms): 22 s on 16 vCPUs (AMD EPYC).", "rev-vdW-DF2 single point on a slab in our DFT code, with a search for lower electronic states, 3 runs (84 to 88 atoms): 16 to 456 s each on 16 vCPUs (AMD EPYC, Intel Xeon).", "r²SCAN+rVV10 single point on a slab in our DFT code, with a search for lower electronic states, 2 runs (84 to 88 atoms): 87 to 1,087 s each on 16 vCPUs (AMD EPYC).", "optB88-vdW single point on a slab in our DFT code, with a search for lower electronic states, 2 runs (84 to 88 atoms): 23 to 198 s each on 16 vCPUs (AMD EPYC, Intel Xeon).", "RPBE single point on a slab in our DFT code, with a search for lower electronic states, 2 runs (84 to 88 atoms): 21 to 277 s each on 16 vCPUs (AMD EPYC, Intel Xeon).", "searches for saddles and their ends with a learned potential, and not DFT (88 atoms): 21 s on one shared H100.", "rev-vdW-DF2 force constants of an adsorbate by finite differences in our DFT code (88 atoms): 362 s on 16 vCPUs (AMD EPYC)."]}